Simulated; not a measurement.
{"formula": "NiPt(CN)6", "space_group": "Fm-3m", "property": "orbital make-up of the electronic states", "method": {"name": "r²SCAN, with Löwdin's projections of the states", "program": "our DFT code", "known_error": "In our tests on 61 crystals, our DFT code and VASP agreed within 0.05 eV on a centre and 1 point on a share nine times in ten, but another choice of orbitals often changes a share by 10 to 60% of itself, and typically moves a centre by 0.1 eV, or by 0.3 for an early metal's d and 0.7 for a metal's p."}, "notes": ["Our DFT code projects the states on free atoms' orbitals, made orthogonal by Löwdin's method, and our own script averages over energy, so counts and shares are approximate.", "A shell's centre is the mean energy of the middle 80% of its filled states, over all its element's atoms, and its marks are the means around their 10% and 90% points. Its count includes its share of the bonds, so a formally empty shell has one too.", "What a shell has below the lowest energy that is counted, as in the 2s bands of N, O and F, is left out, so its count can be short.", "Energies are from the valence-band top, and states are counted down to −12 eV. A shell may have gaps between its marks, so its centre is a mean and needn't be a level. Weight in a distant band can pull a mark far out, and the centre too.", "The shares of the highest filled and the lowest empty state are means over any states that are degenerate with them. Those within 0.3 eV can differ, since a flatter band nearby can outweigh that state.", "The rest of the states lies in shells that aren't named, such as most elements' outer s, or in no orbital, as between the atoms. Most metals' empty p shells aren't projected on, so their neighbours' counts and shares take in part of that weight.", "These states are calculated without spin–orbit coupling, which would split Pt 5d.", "The remaining notes are on the crystal's structure and ground state.", "r²SCAN can choose the wrong magnetic order, or give one to a crystal that really has none."], "caution": "The crystal's structure or ground state is in some doubt; see the notes after the results.", "structure": {"cell": {"a": 10.404}, "sites": [["Ni", "4a", 0, 0, 0], ["Pt", "4b", 0.5, 0.5, 0.5], ["C", "24e", 0.3068, 0, 0], ["N", "24e", 0.1963, 0, 0]], "relaxed_in": "r²SCAN", "starting_structure": "a calculated one from the Materials Cloud three-dimensional crystals database, as copied in the data set Massive Atomic Diversity"}, "values": {"filled_shells": {"Ni 3d": {"electrons_per_atom": 8.2, "centre_eV": -1.09, "lower_mark_eV": -4.6, "upper_mark_eV": -0.1}, "Pt 5d": {"electrons_per_atom": 8.2, "centre_eV": -5.49, "lower_mark_eV": -8.6, "upper_mark_eV": -1.8}, "C 2p": {"electrons_per_atom": 2.5, "centre_eV": -3.57, "lower_mark_eV": -7.7, "upper_mark_eV": -1.7}, "N 2p": {"electrons_per_atom": 3.6, "centre_eV": -3.18, "lower_mark_eV": -6.0, "upper_mark_eV": -1.7}}, "shares_within_0.3_eV_of_the_valence_band_top_percent": {"Ni 3d": 73, "N 2p": 11, "C 2p": 7, "Pt 5d": 1, "the rest": 8}, "shares_within_0.3_eV_of_the_conduction_band_bottom_percent": {"Ni 3d": 66, "Pt 5d": 7, "N 2p": 5, "C 2p": 3, "the rest": 20}, "shares_of_the_highest_filled_state_percent": {"Ni 3d": 54, "N 2p": 23, "C 2p": 4, "the rest": 19}, "shares_of_the_lowest_empty_state_percent": {"Ni 3d": 62, "Pt 5d": 9, "N 2p": 4, "C 2p": 3, "the rest": 22}}, "ground_state": {"method": "r²SCAN", "program": "our DFT code", "energy_above_hull_meV_per_atom": 349, "magnetic_order": "antiferromagnetic"}, "notes_on_the_results": {"notes": ["The remaining notes are on the crystal's structure and ground state.", "The spins lie 7.4 Å or more apart and hardly couple, so they would be paramagnetic at all but the lowest temperatures.", "Without a U, the gap in r²SCAN of a compound with moments on an open d shell can be several times too narrow."]}, "run_times": {"this_property": ["Our DFT code, r²SCAN single point with density of states (28 atoms, 4×4×4 k-mesh, 9×9×9 k-mesh for the density of states, spin-polarised): 57 s on 16 vCPUs (AMD EPYC)."]}}